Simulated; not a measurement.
{"formula": "Co3Ir", "space_group": "I4/mmm", "property": "magnetocrystalline anisotropy and orbital moments", "method": {"name": "r²SCAN with spin–orbit coupling, in the projected form, by second variation, summed by tetrahedra, without the spins' canting", "program": "dft", "known_error": "On 20 ferromagnetic metals in our tests, given their measured structures and orders, it had the measured easy direction for 16 and the anisotropy constant within a factor of two for 10, but another order can reverse its sign. r²SCAN has no unique form for spins that can tilt. On 60 random magnets with small cells, in the DFT code but with smearing, older PAW data and coarser k-meshes, the spin–orbit part in its multicollinear form, which we trust less, differed from the projected form's by a median of 21%, and had the other sign for 6."}, "notes": ["The anisotropy field is 2K/M, the magnetic hardness is √(K/μ₀M²), and the bound on the energy product is for a coercivity as large as that field.", "With so heavy an element, second variation can be a third off a self-consistent result.", "The anisotropy is for 0 K, and includes the dipolar energy. We haven't tested the orbital moments against measurements.", "An element's sites are numbered as they come in the structure.", "The remaining notes are on the crystal's structure and ground state.", "r²SCAN puts the magnetic metals Cr, Fe and Co too low in energy beside many of their compounds, so one that has been made can seem unstable, most of all where that element is among its competing phases.", "The magnetic orders were compared without spin–orbit coupling, which is strong on Ir, and can change which is lowest.", "r²SCAN can give a metal moments that are too large, or that the real one lacks, and can choose the wrong order."], "structure": {"cell": {"a": 3.644, "c": 14.468}, "sites": [["Co", "4c", 0, 0.5, 0], ["Co", "4d", 0, 0.5, 0.25], ["Co", "4e", 0, 0, 0.124], ["Ir", "4e", 0, 0, 0.3742]], "relaxed_in": "r²SCAN", "starting_structure": "a calculated one from the Alexandria database"}, "values": {"anisotropy_constant_MJ_per_m3": 4.69, "anisotropy_energy_meV_per_magnetic_atom": 0.47, "easy_axis": "c", "direction_is_clear_of_the_k_point_error": true, "anisotropy_field_T": 7.2, "magnetic_hardness_parameter": 1.47, "bound_on_the_energy_product_kJ_per_m3": 540, "spin_magnetisation_T": 1.65, "orbital_moments_μB": {"spins along c": {"Co1": 0.088, "Co2": 0.083, "Co3": 0.096, "Ir": 0.132}, "spins along a": {"Co1": 0.093, "Co2": 0.091, "Co3": 0.085, "Ir": 0.136}}}, "ground_state": {"method": "r²SCAN", "program": "dft", "energy_above_hull_meV_per_atom": 18, "magnetic_order": "ferromagnetic"}, "notes_on_the_results": {"notes": ["Spin–orbit coupling is added to the collinear state by second variation. In r²SCAN the spin moments within atomic spheres are Co1 2.09, Co2 2.07, Co3 2.09, Ir 0.82 μB. The magnetic atoms are taken to be those of Co1, Co2 and Co3.", "The easy axis is c. Spins at right angles to it, along a, cost 0.47 meV per magnetic atom more, so K = 4.69 MJ/m³, to within about 0.13 from the k-points and how they are summed.", "In meV per magnetic atom, the energy along a less that along c is made of +0.48 from spin–orbit coupling in second variation with smearing, −0.02 from removing the smearing and +0.00 from the dipolar fields between the atoms (without a sample's shape). Half the change in each element's spin–orbit energy is Co −0.15, Ir +0.64. That splits what two elements cause together equally between them, and would add up to the first part if second order were exact.", "Orbital moments are means over a site's atoms, projected on orthogonalised (Löwdin) atomic orbitals, in second variation, and positive where parallel to the atom's spin.", "The dipolar part is summed over the spin density of the run without spin–orbit coupling. It leaves out each atom's field on itself, taking an atom to be all the points that lie nearest to it.", "In its projected form, r²SCAN sees the spin density only along the direction that is being tested, so a tilt of the spins away from that direction has no exchange field. Symmetry lets the spins cant when they lie along some of these directions. The projected form leaves out the energy of that canting, which can exceed the whole anisotropy, and reverse its sign.", "The finest k-mesh has 4,096 points. The directions' energies are summed on it by tetrahedra, which have no smearing but converge more slowly with the k-mesh. The density, the spin and orbital moments and the elements' shares have a Gaussian smearing of 0.1 eV. The PAW data and the cutoff, of 627 eV, are the defaults of the DFT code."]}, "run_times": {"this_property": ["r²SCAN single point (8 atoms, 512 k-points, spin-polarised): 49 s on 4 vCPUs (Intel Xeon).", "NumPy and SciPy, dipolar sum over the spin density: 6 s on 4 vCPUs (Intel Xeon).", "r²SCAN single point with force-theorem magnetic anisotropy, continued from the converged state, 2 runs (8 atoms, 512 k-points, spin-polarised): 5.1 min and 14 min (4,096-point k-mesh for the non-self-consistent bands) on 4 vCPUs (Intel Xeon).", "Together these used 81 vCPU-minutes."]}}